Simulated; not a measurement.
{"formula": "Pd12CuAu3", "space_group": "P4/mmm", "property": "magnetic ground state among collinear orders", "method": {"name": "r²SCAN", "program": "dft", "known_error": "On metals with no moment on V to Ni or in an f shell in our tests, it told rightly whether a magnet has a net moment or is an antiferromagnet in 4 of 7, gave moments to 7 of 18 that have no magnetic order, and made weak magnets' moments several times too large. Its competing phases and elements may have used any of our builds. Put on one zero, their energies agreed within 0.13 meV per atom in nine of ten, but about one magnetic run in fifty ended in another state."}, "notes": ["The moments are spins alone, and a site's is that within a sphere whose radius is about 0.4 of its atom's shortest bond.", "A label such as Pd1 counts that element's sites, in the structure's order.", "The values leave out spin–orbit coupling."], "caution": "Some of these results are doubtful; see the notes after them.", "values": {"magnetic_order": "ferromagnetic", "kind_of_order_is_decided_in_this_method": false, "net_moment_μB_per_formula_unit": 2.4, "magnetisation_T": 0.11, "site_moments_μB": {"Pd1": 0.23, "Pd2": 0.23, "Pd3": 0.18, "Pd4": 0.21, "Pd5": 0.2}, "spin_polarisation_at_fermi_level_percent": -24, "list_of_orders": [{"order": "parallel spins (0.1 μB on Pd)", "energy_meV_per_magnetic_atom": 0}, {"order": "no moments", "energy_meV_per_magnetic_atom": 0.2}]}, "structure": {"cell": {"a": 3.937, "c": 15.696}, "sites": [["Pd", "1a", 0, 0, 0], ["Pd", "1b", 0, 0, 0.5], ["Pd", "2g", 0, 0, 0.2445], ["Pd", "4i", 0, 0.5, 0.1171], ["Pd", "4i", 0, 0.5, 0.3724], ["Cu", "1c", 0.5, 0.5, 0], ["Au", "1d", 0.5, 0.5, 0.5], ["Au", "2h", 0.5, 0.5, 0.245]], "relaxed_in": "r²SCAN", "starting_structure": "a calculated one from the Alexandria database"}, "ground_state": {"method": "r²SCAN", "program": "dft", "energy_above_hull_meV_per_atom": 1}, "notes_on_the_results": {"notes": ["By their coarse meshes of k-points, the list's energies can be several meV off.", "The polarisation is averaged over about 0.1 eV, and is negative since it favours the minority spin.", "The magnetic order is undecided, since the lowest states are too close to rank with confidence. One of them has no moments, and the values are for another. DFT often gives a metal weak moments that the real one lacks, so this one's may not be real.", "This is the lowest state found from 11 collinear starts. The list's distances and energies, per Pd, are from rougher runs with fewer k-points, on the structure relaxed from parallel spins. With the two compared states relaxed and with the full k-points, the best other state lies 1.6 meV per Pd higher.", "Its states at the Fermi level have no value with spin–orbit coupling, since the ground state and the further runs with it and without it don't all have the same net moment, which may or may not be the coupling's doing."]}}